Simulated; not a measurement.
{"formula": "InGaSe3", "space_group": "Cc", "property": "effective masses", "method": {"name": "r²SCAN+rVV10 without spin–orbit coupling or phonons, as the bare bands' conductivity masses, averaged over each edge's carriers at 300 K", "program": "The DFT code and BoltzTraP2 26.3.1", "known_error": "In our tests against HSE06 with spin–orbit coupling, r²SCAN's mean masses were 8% off for the electrons of 12 semiconductors and 13% off for the holes of nine, which were mostly too light."}, "notes": ["A carrier's mass is the harmonic mean over directions.", "The distance to the next band is the least at one k-point, among the states within 0.1 eV of the edge.", "Spin–orbit coupling on its heavy atoms can change the masses markedly.", "The remaining notes are on the crystal's structure and ground state.", "The gap in r²SCAN+rVV10 is typically 20 to 30% too narrow, by our tests."], "structure": {"cell": {"a": 6.913, "b": 11.931, "c": 6.947, "beta": 110.93}, "sites": [["In", "4a", 0, 0.0896, 0], ["Ga", "4a", 0.0278, 0.253, 0.4988], ["Se", "4a", 0.1101, 0.4147, 0.3536], ["Se", "4a", 0.1479, 0.269, 0.8776], ["Se", "4a", 0.1769, 0.0862, 0.4027]], "relaxed_in": "r²SCAN+rVV10", "starting_structure": "a calculated one from the Open Quantum Materials Database"}, "values": {"electron_mass_mₑ": 0.17, "electron_masses_by_direction_mₑ": {"at 10° from [101]": 0.14, "at 10° from [10−1]": 0.18, "along b": 0.19}, "electron_density_of_states_mass_mₑ": 0.16, "effective_density_of_conduction_states_at_300_K_per_cm3": 1.6e+18, "conduction_bottom_at": "Γ", "distance_to_the_next_conduction_band_eV": 0.7, "hole_mass_mₑ": 0.62, "hole_masses_by_direction_mₑ": {"at 2° from the normal to the ab plane": 0.25, "at 2° from a": 2.2, "along b": 2.4}, "hole_density_of_states_mass_mₑ": 0.99, "effective_density_of_valence_states_at_300_K_per_cm3": 2.5e+19, "valence_top_at": "Γ", "distance_to_the_next_valence_band_eV": 0.13}, "ground_state": {"method": "r²SCAN+rVV10", "program": "dft", "energy_above_hull_meV_per_atom": 17, "magnetic_order": "none"}, "notes_on_the_results": {"notes": ["The remaining notes are on the crystal's structure and ground state.", "The crystal lies 17 meV per atom above another structure of this formula, one from the Materials Project in space group P6_1."]}, "run_times": {"this_property": ["r²SCAN+rVV10 single point with band energies, 5 runs (10 atoms, 32 k-points): from 11 s (bands at 68 k-points) to 37 s (bands at 320 k-points) on 16 vCPUs (AMD EPYC), summing to 2.0 min.", "BoltzTraP2, band interpolation and Boltzmann transport (10 atoms, 4 bands, 576 irreducible k-points): 7 s on 4 vCPUs (AMD EPYC).", "Together these used 33 vCPU-minutes."]}}